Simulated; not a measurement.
{"material": "amorphous Si₄₂Nb₃₂Ge₂₆ oxide", "nominal_atomic_percent": {"Ge": 8.23, "Nb": 10.13, "O": 68.35, "Si": 13.29}, "how_its_cells_were_made": "The learned potential PET-MAD-S 1.6 cooled 6 melts of about 98 atoms (starting temperature 3900 to 4300 K) at 85 to 94 K/ps, with its pressure corrected to DFT's, to 45% of their starting temperature, and then to 300 K in a few ps. VASP, in r²SCAN+rVV10 without spin, then relaxed each glass's atoms and volume at 0 K. Springs kept the hot anions from pairing. So fast a quench leaves more disorder than a real glass has, and the composition may really crystallise or unmix.", "cell": "Number 5 of 6. One cell's values scatter about the glass's.", "atoms_in_the_cell": {"Ge": 8, "Nb": 10, "O": 67, "Si": 13}, "structure": {"method": "A learned potential's quench, last relaxed in r²SCAN+rVV10 by our DFT code.", "cubic_cell_side_angstrom": 11.807, "positions_angstrom": {"Ge": [[0.85, 3.02, 8.42], [1.51, 9.6, 5.29], [10.92, 5.3, 5.63], [7.15, 6.34, 7.98], [1.56, 10.46, 11.57], [10.04, 9.73, 1.88], [3.38, 4.84, 7.53], [3.8, 8.9, 1.5]], "Nb": [[11.24, 7.82, 11.12], [3.72, 2.46, 5.05], [5.75, 5.08, 5.03], [6.51, 1.21, 4.38], [3.92, 1.87, 8.79], [5.45, 4.34, 1.39], [9.83, 6.57, 8.62], [0.54, 0.66, 6.03], [11.51, 4.29, 11.33], [2.79, 6.34, 11.46]], "O": [[4.18, 11.76, 8.74], [5.9, 7.29, 8.68], [4.6, 2.07, 10.59], [11.56, 10.56, 2.15], [9.7, 3.94, 0.09], [2.84, 8.53, 5.5], [1.2, 10.79, 6.6], [9.05, 11.07, 1.46], [2.54, 10.31, 10.16], [10.34, 8.2, 9.43], [2.36, 9.87, 1.2], [10.92, 5.75, 7.31], [11.39, 6.14, 0.72], [3.77, 8.3, 3.11], [11.79, 8.75, 5.22], [6.7, 0.25, 5.77], [7.52, 4.95, 4.35], [8.38, 1.85, 1.17], [1.94, 1.49, 5.38], [0.15, 2.72, 0.57], [5.64, 3.1, 4.86], [10.34, 6.64, 4.68], [0.65, 4.99, 2.81], [4.48, 1.11, 4.09], [2.09, 1.91, 9.04], [1.54, 4.8, 11.27], [2.48, 6.23, 4.23], [4.0, 1.91, 6.87], [11.51, 3.4, 9.64], [1.23, 7.41, 10.82], [0.13, 7.64, 2.85], [9.29, 3.88, 2.68], [4.23, 0.15, 0.49], [7.29, 4.3, 1.02], [0.07, 9.63, 11.26], [2.08, 6.67, 1.44], [4.24, 3.83, 8.66], [8.23, 5.59, 9.17], [2.69, 2.25, 0.69], [6.42, 5.28, 6.8], [3.63, 6.56, 7.35], [4.02, 9.03, 8.5], [4.29, 5.04, 0.19], [5.2, 10.21, 10.58], [7.04, 0.24, 2.83], [10.01, 8.46, 0.69], [11.79, 1.97, 7.29], [4.94, 6.83, 4.94], [8.08, 2.33, 4.4], [8.5, 7.29, 7.37], [11.39, 0.28, 4.45], [9.82, 4.01, 5.32], [5.12, 5.01, 3.04], [3.99, 7.76, 0.22], [10.75, 5.89, 10.19], [1.68, 4.43, 7.81], [5.15, 2.49, 1.38], [9.76, 8.95, 3.45], [3.59, 6.62, 9.78], [0.71, 4.65, 5.35], [2.62, 3.53, 3.85], [1.71, 10.69, 3.93], [1.09, 0.33, 11.67], [6.85, 11.69, 0.24], [1.1, 1.01, 2.41], [3.9, 4.41, 5.89], [5.29, 9.82, 1.41]], "Si": [[5.45, 10.9, 0.22], [10.93, 8.01, 4.06], [7.85, 0.33, 1.44], [4.29, 7.44, 8.57], [4.0, 10.32, 9.49], [4.15, 1.74, 0.31], [3.52, 7.45, 4.44], [8.69, 3.45, 1.23], [0.53, 11.52, 3.17], [1.23, 1.57, 0.88], [0.6, 6.36, 1.96], [1.68, 4.83, 4.06], [8.68, 3.8, 4.18]]}}, "density": {"method": "The volume that VASP's r²SCAN+rVV10 gave after the learned potential's quench.", "known_error": "It was 4% from the measured density (root mean square) in 45 oxide glasses and dense films.", "caution": "Some of these results are doubtful; see the notes after them.", "g_per_cm3": 2.97, "notes_on_the_results": {"caution": ["In this cell, 11% of the volume lies over 2.2 Å from any atom, where another cell of this glass has 3%. Such holes can put the density, the conductivity and the dielectric constants far under a dense film's."]}}, "thermal_conductivity": {"method": "Calculated by the harmonic theory of Allen and Feldman, in r²SCAN+rVV10 without spin, by our plane-wave PAW DFT code. That relaxed the cell's atoms again at its volume, to 0.003 eV/Å, and found its force constants by perturbation theory, at 500 eV and Γ. They were interpolated to 4×4×4 wavevectors, with the long-ranged forces of the Born charges. A mode's diffusivity sums its couplings to the others by the heat flux, and we gave that sum's delta function a Gaussian's standard deviation of 1.3 meV, which is four spacings of the lower half of the modes. The modes have Bose–Einstein statistics, and the structure is frozen at every temperature. Anharmonicity, the long free paths of sound waves, any electrons' heat and a film's interfaces are left out.", "known_error": "It usually reads low, and it failed its check on films. For about 55 bulk oxide glasses at room temperature, it gave a median 0.8 of the measured value, and 0.65 to 1.1 for eight in ten. About a quarter of those were measured as diffusivities, which we multiplied by our own heat capacities. For 19 oxide and nitride films the median was 0.8 too, but that range was 0.5 to 1.6, and it predicted the changes between one laboratory's films no better than assuming none. In–Zn and In–Ga–Zn oxides read 0.45 to 0.75, and no oxide of Hf or Zr could be checked. Other temperatures are nearly unchecked, and the cold values can be much lower still, as Si₃N₄'s was at 100 K.", "at_300_k_w_per_m_k": 0.564, "along_x_y_and_z_at_300_k_w_per_m_k": [0.534, 0.604, 0.554], "by_temperature_w_per_m_k": {"100 K": 0.321, "150 K": 0.418, "200 K": 0.482, "250 K": 0.529, "300 K": 0.564, "400 K": 0.614, "500 K": 0.645, "600 K": 0.666}}, "dielectric_response": {"method": "Perturbation theory in r²SCAN+rVV10 by our DFT code, on a shifted 2×2×2 mesh, with the ions' part from the harmonic modes at Γ. One soft mode can dominate that part in a cell.", "known_error": "These weren't themselves checked against measurements. In 356 oxide cells both constants were a median 2% above those of a method in VASP, whose static constant erred by about 25% against measured oxides. That one was 1.6 to 1.8 times too high for five of nine films with much La or Zr, and only 0.4 to 0.6 of the four highest measured constants, those of Nb₂O₅, SrTa₂O₆, LaLuO₃ and a bismuth borate.", "electronic_dielectric_constant": 2.7, "static_dielectric_constant": 6.78, "mean_born_charges_e": {"Ge": 3.44, "Nb": 5.09, "O": -1.86, "Si": 3.55}}, "run_times": ["r²SCAN+rVV10 relaxation, perturbation theory with a field and Allen–Feldman sums in our DFT code (98 atoms): 949 s on 16 vCPUs (AMD EPYC)."]}